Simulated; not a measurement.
{"formula": "C15H13ClN4O2", "space_group": "P-1", "property": "relaxed structure and formation energy", "method": {"name": "r²SCAN+rVV10", "program": "dft", "known_error": "On molecular and organic crystals with hydrogen in our tests, none with a Hubbard U, it put 14 formation energies 0.1 eV per atom below their measured enthalpies, and made volumes 5% too small, on average. Its competing phases and elements may have used any of our builds. Put on one zero, their energies agreed within 0.13 meV per atom in nine of ten, but about one magnetic run in fifty ended in another state."}, "notes": ["The hull is built from a list of measured and predicted phases of these elements, in the same method. Most of those were relaxed by a learned potential and then loosely by DFT, which in a few left the potential's cell as it was.", "The formation energy leaves out zero-point energy, which matters with so much hydrogen, and in our tests those of compounds rich in N–H bonds lay 0.06 to 0.19 eV per atom below their measured enthalpies.", "The cohesive energy is relative to free atoms, and not to free molecules.", "An organic compound can lie far above the hull and still keep, since its bonds change only over high barriers.", "The groups are judged by their atoms' distances, and leave out bonds to metals.", "A label such as C1 counts that element's sites, in the structure's order.", "The formation energy is relative to graphite, H₂ molecules, O₂ molecules, N₂ molecules and Cl₂ molecules.", "Our list of phases has no other structure of this formula, so none was compared.", "In a crystal of molecules, the gap in r²SCAN+rVV10 was typically 35 to 45% narrower than by G₀W₀ in our tests."], "structure": {"cell": {"a": 6.639, "b": 10.067, "c": 11.047, "alpha": 90.99, "beta": 84.62, "gamma": 79.23}, "sites": [["C", "2i", -0.0072, 0.3819, 0.3116], ["C", "2i", 0.0388, 0.5084, 0.7749], ["C", "2i", 0.0798, 0.8297, 0.6018], ["C", "2i", 0.0844, 0.296, 0.9324], ["C", "2i", 0.1258, 0.7191, 0.6811], ["C", "2i", 0.111, 0.6282, 0.0763], ["C", "2i", 0.1328, 0.5223, 0.1553], ["C", "2i", 0.1513, 0.3771, 0.3883], ["C", "2i", 0.2346, 0.434, 0.7889], ["C", "2i", 0.2059, 0.2639, 0.4619], ["C", "2i", 0.2578, 0.3276, 0.8676], ["C", "2i", 0.2596, 0.8938, 0.2373], ["C", "2i", 0.255, 0.4855, 0.4], ["C", "2i", 0.2884, 0.7221, 0.754], ["C", "2i", 0.4074, 0.9907, 0.2416], ["H", "2i", 0.1294, 0.08, 0.5098], ["H", "2i", 0.1243, 0.9245, 0.3026], ["H", "2i", 0.207, 0.8904, 0.1467], ["H", "2i", 0.2428, 0.6518, 0.0214], ["H", "2i", 0.2837, 0.4603, 0.1609], ["H", "2i", 0.3691, 0.4561, 0.7358], ["H", "2i", 0.3323, 0.7914, 0.2586], ["H", "2i", 0.3307, 0.0942, 0.2264], ["H", "2i", 0.4084, 0.2689, 0.8787], ["H", "2i", 0.4099, 0.1624, 0.5743], ["H", "2i", 0.4101, 0.9593, 0.6398], ["H", "2i", 0.454, 0.3202, 0.5289], ["H", "2i", 0.4641, 0.0353, 0.8299], ["O", "2i", 0.1772, 0.9238, 0.5906], ["O", "2i", 0.5162, 0.0144, 0.6413], ["N", "2i", 0.089, 0.167, 0.4625], ["N", "2i", 0.3402, 0.5735, 0.4175], ["N", "2i", 0.3628, 0.2495, 0.5282], ["N", "2i", 0.4238, 0.7251, 0.8125], ["Cl", "2i", 0.1132, 0.1584, 0.0251]], "relaxed_in": "r²SCAN+rVV10", "before_relaxation": {"source": "a measured one from the Crystallography Open Database", "space_group": "P-1", "cell": {"a": 6.779, "b": 10.432, "c": 11.286, "alpha": 88.63, "beta": 84.64, "gamma": 81.7}, "sites": [["C", "2i", 0.0067, 0.3773, 0.3158], ["C", "2i", 0.0245, 0.5123, 0.7683], ["C", "2i", 0.069, 0.8334, 0.6021], ["C", "2i", 0.0717, 0.3034, 0.9264], ["C", "2i", 0.1103, 0.7226, 0.6776], ["C", "2i", 0.1122, 0.6221, 0.0768], ["C", "2i", 0.1369, 0.5191, 0.1552], ["C", "2i", 0.1615, 0.3715, 0.3915], ["C", "2i", 0.211, 0.4388, 0.775], ["C", "2i", 0.2115, 0.2611, 0.4621], ["C", "2i", 0.2332, 0.3347, 0.8536], ["C", "2i", 0.2631, 0.897, 0.2336], ["C", "2i", 0.2651, 0.48, 0.4034], ["C", "2i", 0.2751, 0.7231, 0.7486], ["C", "2i", 0.4161, 0.9874, 0.2316], ["H", "2i", 0.1264, 0.0964, 0.5051], ["H", "2i", 0.1596, 0.9212, 0.2963], ["H", "2i", 0.2059, 0.902, 0.1587], ["H", "2i", 0.2202, 0.6412, 0.0259], ["H", "2i", 0.2622, 0.4697, 0.1574], ["H", "2i", 0.3211, 0.4594, 0.7267], ["H", "2i", 0.3257, 0.81, 0.2472], ["H", "2i", 0.3536, 0.0753, 0.2172], ["H", "2i", 0.3584, 0.2855, 0.8573], ["H", "2i", 0.3877, 0.1748, 0.57], ["H", "2i", 0.4073, 0.9763, 0.6639], ["H", "2i", 0.4398, 0.304, 0.5304], ["H", "2i", 0.48, 0.0359, 0.8324], ["O", "2i", 0.1663, 0.9273, 0.5925], ["O", "2i", 0.4997, 0.0195, 0.6598], ["N", "2i", 0.0949, 0.164, 0.462], ["N", "2i", 0.3433, 0.5684, 0.4171], ["N", "2i", 0.3641, 0.2447, 0.5286], ["N", "2i", 0.4098, 0.7221, 0.804], ["Cl", "2i", 0.1026, 0.1716, 0.0221]]}}, "values": {"formation_energy_eV_per_atom": -0.135, "energy_above_hull_meV_per_atom": 257, "cohesive_energy_eV_per_atom": 5.06, "band_gap_eV": 2.7, "gap_is_direct": false, "least_direct_gap_eV": 2.71, "density_g_per_cm3": 1.46, "volume_Å3_per_atom": 10.31, "magnetic_order": "none", "covalent_groups_of_non_metals_per_formula_unit": {"C13H7ClN4O": 1, "C2H6O": 1}, "dimensions_of_bonding": 0, "is_polar": false, "nearest_neighbours_Å": {"H–O": 0.98, "H–N": 1.02, "C–H": 1.08, "C–N": 1.16, "C–O": 1.24, "C–C": 1.38, "C–Cl": 1.73}, "neighbours": {"C1, C2, C5 and C8": "3 C at 1.40 to 1.47 Å", "C3": "1 O at 1.24 Å, 1 N at 1.38 Å and 1 C at 1.43 Å", "C4": "2 C at 1.39 Å (122° apart) and 1 Cl at 1.73 Å", "C6, C7, C9 and C11": "1 H at 1.08 Å and 2 C at 1.38 to 1.40 Å (C–C–C 119 to 121°)", "C10": "2 N at 1.32 and 1.36 Å and 1 C at 1.42 Å", "C12": "3 H at 1.09 Å and 1 C at 1.51 Å", "C13 and C14": "1 N at 1.16 Å and 1 C at 1.41 Å (N–C–C 176 to 179°)", "C15": "2 H at 1.09 and 1.10 Å (107° apart), 1 O at 1.43 Å and 1 C at 1.51 Å (O–C–C 109°)", "H1": "1 N at 1.03 Å, facing 1 O at 1.81 Å (N–H···O 175°)", "H2, H3, H4, H5, H6, H7, H8, H9 and H13": "1 C at 1.08 to 1.10 Å", "H10": "1 N at 1.03 Å, facing 1 O at 1.73 Å (N–H···O 173°)", "H11": "1 O at 0.98 Å, facing 1 O at 1.78 Å (O–H···O 152°)", "H12": "1 N at 1.02 Å, facing 1 N at 2.01 Å (N–H···N 160°)", "O1": "1 C at 1.24 Å", "O2": "1 H at 0.98 Å and 1 C at 1.43 Å", "N1": "1 H at 1.03 Å and 2 C at 1.36 and 1.38 Å (C–N–C 125°)", "N2 and N4": "1 C at 1.16 Å", "N3": "2 H at 1.02 and 1.03 Å (116° apart) and 1 C at 1.32 Å", "Cl": "1 C at 1.73 Å"}, "lowest_mixture_of_other_formulas": [{"formula": "C", "share_of_atoms": 0.4}, {"formula": "NH4CH2O2N", "space_group": "Ibam", "share_of_atoms": 0.314, "formation_energy_eV_per_atom": -0.731, "structure_is_from": "the Materials Project"}, {"formula": "NH4Cl", "space_group": "P-43m", "share_of_atoms": 0.171, "formation_energy_eV_per_atom": -0.706, "structure_is_from": "the Materials Project"}, {"formula": "NH3", "space_group": "P2_13", "share_of_atoms": 0.114, "formation_energy_eV_per_atom": -0.365, "structure_is_from": "the Materials Project"}], "energy_above_that_mixture_meV_per_atom": 257}, "measured": ["Measured at 298 K: a = 6.779 Å, b = 10.432 Å, c = 11.286 Å, α = 88.63°, β = 84.64° and γ = 81.70° (Jia and Tu, Acta Crystallographica E, 2008; COD 2218891). The relaxed volume is 8.2% smaller. In the measured cell, the relaxed fractional coordinates put every atom but H within 0.25 Å of its measured place, and every H within 0.45 Å. A measured place of H is often rough, above all where it was found with X-rays, which hardly see H and put it too near the atom that it is bonded to."], "notes_on_the_results": {"notes": ["DFT reaches this structure both by itself and after a learned potential has taken the relaxation's first steps. No distortion of lower symmetry was looked for, except any that an order of spins or orbitals brings, so the crystal may be unstable against one.", "Its volume ends 8% smaller than in the measured structure from which it began. The calculation leaves out thermal and zero-point expansion.", "The strongest bonds, judged by their lengths, form separate C₁₃H₇ON₄Cl and C₂H₆O groups, and the shortest contact between those is H–O at 1.73 Å. Between atoms other than H it is O–O at 2.68 Å.", "No moments survive from a start with parallel spins.", "The band gap is indirect, from the zone-boundary point k = (0, 0.5, −0.5) to Γ. The least direct gap lies at the zone-boundary point k = (0, 0, 0.5). Here k is in the reciprocal axes of the conventional cell."]}, "run_times": {"relaxation_and_ground_state": ["The learned potential PET-MAD, first guess at the structure, which DFT may not use (70 atoms): 32 s on 4 vCPUs (Intel Xeon).", "r²SCAN+rVV10 single point, 2 runs (70 atoms, 12 k-points, spin-polarised): 16 s each on 16 vCPUs (Intel Xeon).", "r²SCAN+rVV10 relaxation, 5 runs (70 atoms): from 9 s (12 k-points, 2 steps) to 89 s (12 k-points, 14 steps) on 16 vCPUs, summing to 3.9 min.", "r²SCAN+rVV10 single point with band energies, 2 runs (70 atoms, 16 k-points): 30 s (bands at 51 k-points) and 47 s (bands at 63 k-points) on 16 vCPUs (Intel Xeon).", "Together these used 93 vCPU-minutes."]}}